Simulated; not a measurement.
{"formula": "Li10N3Br", "space_group": "P-6m2", "property": "dielectric response", "method": {"name": "r²SCAN perturbation theory, at 0 K", "program": "dft", "known_error": "In our tests against measurements, in r²SCAN, electronic permittivities of main-group and closed-shell compounds were typically 4% too high (65 crystals)."}, "notes": ["The indices and the reflectance, at normal incidence, hold well below the gap and above the vibrations, and the polarisability is by Clausius and Mossotti's relation. A single permittivity is a mean over directions, and the single index and the reflectance follow from the mean electronic permittivity. The principal indices are listed lowest first, and the birefringence is their spread.", "Tensors have x along a and y in the plane of a and b, and a Born tensor is that of the atom at its site's listed position, with a row for each direction of the field. An element's sites are numbered in the structure's order.", "The listed frequencies are harmonic, at Γ and transverse, with each degenerate set given once, and a negative one is imaginary. Stability away from Γ wasn't calculated.", "The remaining notes are on the crystal's structure and ground state.", "The gap in r²SCAN is typically 20 to 30% too narrow, by our tests."], "caution": "Some of these results are doubtful; see the notes after them.", "structure": {"cell": {"a": 7.363, "c": 3.846}, "sites": [["Li", "1a", 0, 0, 0], ["Li", "3j", 0.1653, 0.8347, 0], ["Li", "3j", 0.5547, 0.4453, 0], ["Li", "3k", 0.8415, 0.1585, 0.5], ["N", "3j", 0.8419, 0.1581, 0], ["Br", "1d", "1/3", "2/3", 0.5]], "relaxed_in": "r²SCAN", "starting_structure": "a calculated one from the Materials Project"}, "values": {"static_permittivity": null, "electronic_permittivity": 4.48, "ionic_permittivity": null, "refractive_index": 2.12, "principal_refractive_indices": [2.101, 2.125, 2.125], "birefringence": 0.024, "reflectance_below_the_gap": 0.128, "electronic_polarisability_Å3_per_formula_unit": 23.2, "static_permittivity_tensor": null, "electronic_permittivity_tensor": [[4.52, 0, 0], [0, 4.52, 0], [0, 0, 4.42]], "born_charges_e": [{"site": "Li1", "mean": 0.72, "tensor": [[0.89, 0, 0], [0, 0.89, 0], [0, 0, 0.38]]}, {"site": "Li2", "mean": 0.93, "tensor": [[1.01, -0.03, 0], [-0.03, 0.97, 0], [0, 0, 0.8]]}, {"site": "Li3", "mean": 0.86, "tensor": [[0.94, -0.01, 0], [-0.01, 0.93, 0], [0, 0, 0.71]]}, {"site": "Li4", "mean": 0.88, "tensor": [[0.82, -0.01, 0], [-0.01, 0.81, 0], [0, 0, 1.03]]}, {"site": "N", "mean": -2.37, "tensor": [[-2.57, 0.1, 0], [0.1, -2.45, 0], [0, 0, -2.09]]}, {"site": "Br", "mean": -1.63, "tensor": [[-1.58, 0, 0], [0, -1.58, 0], [0, 0, -1.73]]}], "infrared_active_frequencies_cm-1": [-18, 66, 160, 230, 273, 310, 315, 405, 452, 460, 506, 637, 649, 696], "permittivity_that_each_adds": null, "other_optical_frequencies_cm-1": [122, 183, 258, 312, 314, 358, 399, 415, 549, 567, 600, 692], "highest_polar_longitudinal_frequency_cm-1": 749}, "ground_state": {"method": "r²SCAN", "program": "dft", "energy_above_hull_meV_per_atom": 0, "magnetic_order": "none"}, "notes_on_the_results": {"notes": ["The static permittivity is too unsure to count as a result. A polar vibration, at 18i cm⁻¹, is too near zero to tell whether the crystal would distort, since for such a vibration a real frequency under 31 cm⁻¹ can't be told from an imaginary one. From the electrons and the real vibrations alone, the static permittivity would be 14.1 in the plane of a and b and 6.50 along c, with a mean of 11.6. That leaves out a polar vibration that came out imaginary or at zero, so a real crystal's value may be far higher for a field along that vibration's dipole.", "The lowest optical vibration's kinetic energy is 58% Br, 29% Li and 13% N, and the highest one's 72% Li and 28% N.", "By site, the lowest vibration's kinetic energy is 58% Br, 13% N and 11% Li2."]}, "run_times": {"this_property": ["r²SCAN DFPT Γ-point phonons, permittivity and Born charges with their ground state (14 atoms, 112 k-points, further k-points of its own for the field's response): 23 s on 16 vCPUs (AMD EPYC)."]}}